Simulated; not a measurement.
{"material": "amorphous SiO₂/largely crystalline HfO₂ with an oxide layer of 75% Te and 25% Sr", "family": "dipole layers between amorphous silica and largely crystalline hafnia", "design": {"dopant": "Sr", "codopant": "Te", "share": 75}, "added_cations_1e14_per_cm2": {"Sr": 1.81, "Te": 5.44}, "method": "Learned potentials made this structure. NEP89 quenched the two films, and PET-MAD relaxed them, and then, with every mass set to 25 u, melted the middle of the stack at 5000 K, held it at 3200 K for 4.5 ps, cooled it to 1400 K in 9 ps and then to 100 K, and relaxed it. r²SCAN at 500 eV (PAW, Γ point, dipole correction) then relaxed it for up to 12 steps, towards 0.12 eV/Å. Atoms tagged 0 stayed where the potentials put them, and those tagged 2 moved as one body. The undoped stacks' and crystalline oxides' values were calculated beforehand in the DFT code, with the same PAW files. A threshold shift is the vacuum step of a blank, which is the same stack with a layer of HfO₂, less this stack's.", "check_against_measurements": "This method missed its check: for six elements, differences between mean shifts were 0.32 V off, where 0.25 was allowed and predicting no change gives 0.44. That supports a large change's direction, and not its size. The other quantities are unchecked. Measured with Sr alone, in other stacks: the most negative of five caps of unknown dose (Kirsch et al., Applied Physics Letters, 2008), whose shifts were 0.25 to 0.6 V in size (Sivasubramani et al., VLSI Symposium 2007). No measured shift was compared for Te.", "limits": "There is no silicon channel, gate metal or fixed charge, and the layer was put at the interface by hand. The potentials have no explicit long-range electrostatics. PET-MAD's energies favour large dipoles more than r²SCAN's do, so it probably exaggerates differences between layers. The slab's free faces can set its gap. The melt's height is fixed by an assumed volume for each oxide, which the added thickness mostly repeats.", "note": "This is one small glass. Its step scatters from glass to glass by 0.6 to 1.2 V, depending on the layer, so only the mean of many is a prediction. A state's shares are as the DFT code divides it among the atoms, and another division would give other shares.", "zero_of_the_shifts": "The blank only adds HfO₂ to HfO₂, which should shift nothing, yet its vacuum step lies 0.26 ± 0.05 V from that of the stack with no layer, for an unknown cause. So the zero of these shifts is unsure by about that much, and those from the blank were mostly more negative than the measured ones.", "threshold_shift_of_all_cells_V": {"mean": -0.873, "standard_error": 0.079, "cells": 127, "mean_from_the_stack_with_no_layer": -0.61}, "r2SCAN": {"vacuum_step_hafnia_less_silica_eV": 0.215, "slab_gap_eV": 3.457, "highest_filled_state_shares": {"Si": 0.0, "O": 0.95, "Hf": 0.05, "Te": 0.0, "Sr": 0.0}, "lowest_empty_state_shares": {"Si": 0.03, "O": 0.49, "Hf": 0.0, "Te": 0.47, "Sr": 0.0}, "threshold_shift_V": -2.617, "largest_force_left_eV_per_angstrom": 0.062, "dopants": {"Sr": {"effective_coordination_number": 4.72, "oxygen_bond_angstrom": 2.476, "share_of_its_oxygens_on_Si": 0.73, "share_of_its_oxygens_on_Hf": 0.18}, "Te": {"effective_coordination_number": 3.16, "oxygen_bond_angstrom": 1.918, "share_of_its_oxygens_on_Si": 0.37, "share_of_its_oxygens_on_Hf": 0.47}}, "Si_O_Si_bridges": 45, "oxygens_on_one_Si": 8, "O_O_bonds": 0}, "structure_from_the_learned_potentials": {"cell_angstrom": [10.5, 10.5, 30.0], "elements": "Si O O O O O Si Si Si O O Si O O O O Si O Si O O Si Si O O O Si O O Si O O Si Si O Si O Si O O Si Si Si O O O O O Si O O O O O O O O O Si O O O Si O Si O Si O O O Si O Hf Hf Hf O O O O O O O O O O O O Hf Hf Hf O O Hf Hf Hf O Hf Hf O Hf Hf O O O O O Hf O O O Hf Hf O Hf O O O Hf O Hf O O O O O O O O Hf O O O O O O Hf Hf Hf O Hf O O O O O Te O O O Te O O Te O O Sr Sr Te O Te O O O Te O O", "tags": "1110001011101001010110000001010001111000110010010101001010110110100101012222112221122111111211222121212111221111211122122111122222122121222111221111111111111111111111", "positions_angstrom": [[7.956, 4.528, 11.23], [8.888, 5.35, 10.086], [5.305, 9.14, 10.166], [1.648, 9.165, 5.783], [3.771, 7.743, 5.405], [7.476, 1.032, 6.046], [3.874, 1.533, 11.829], [8.667, 5.42, 8.459], [10.402, 5.119, 12.971], [4.112, 0.866, 13.322], [7.43, 3.296, 10.302], [5.131, 8.196, 6.192], [9.722, 8.217, 10.944], [7.151, 5.95, 8.339], [3.136, 3.356, 7.348], [5.185, 9.499, 14.939], [9.757, 3.975, 6.437], [9.074, 4.316, 12.422], [4.71, 3.02, 7.32], [5.068, 2.533, 11.402], [2.067, 4.214, 9.649], [0.182, 9.459, 6.399], [2.316, 7.725, 6.101], [6.136, 0.165, 8.068], [9.752, 8.157, 6.062], [8.655, 4.036, 7.625], [6.038, 0.501, 6.508], [3.591, 0.299, 10.829], [9.465, 2.635, 5.631], [2.496, 4.071, 11.293], [4.958, 1.707, 6.382], [1.26, 6.576, 5.682], [10.224, 6.617, 6.246], [3.804, 9.11, 11.006], [0.811, 5.019, 18.987], [6.078, 2.416, 10.148], [0.286, 4.906, 14.556], [5.891, 5.716, 7.35], [1.317, 1.88, 8.65], [0.708, 3.971, 7.154], [6.413, 10.071, 9.531], [5.145, 4.874, 12.768], [0.189, 0.71, 8.808], [9.818, 6.382, 7.818], [8.583, 9.728, 12.263], [0.458, 9.828, 7.975], [9.933, 0.17, 5.683], [6.635, 0.932, 10.359], [9.016, 1.282, 6.399], [2.571, 2.523, 11.767], [6.062, 6.858, 6.176], [10.171, 0.288, 10.283], [9.345, 1.273, 8.02], [4.539, 5.926, 8.242], [3.403, 7.702, 10.033], [2.402, 7.455, 7.711], [6.559, 5.032, 11.872], [9.585, 5.311, 5.508], [4.156, 9.738, 13.751], [3.807, 4.957, 11.695], [4.741, 8.423, 7.763], [4.518, 8.86, 12.473], [9.348, 8.153, 12.646], [5.104, 2.772, 8.864], [9.011, 9.678, 10.706], [5.697, 9.625, 5.686], [1.774, 3.389, 8.219], [1.181, 4.722, 11.999], [5.662, 4.224, 6.75], [2.208, 5.924, 16.86], [3.788, 7.325, 8.518], [7.91, 9.421, 9.556], [4.345, 4.572, 24.155], [7.845, 9.825, 24.173], [6.094, 1.908, 23.058], [7.845, 0.793, 22.781], [6.182, 4.794, 20.498], [10.499, 8.859, 13.682], [6.096, 8.531, 24.543], [4.346, 3.32, 22.57], [7.848, 8.574, 22.588], [7.89, 7.471, 19.112], [2.59, 10.001, 20.778], [6.092, 5.72, 24.588], [6.091, 0.474, 24.594], [6.156, 3.334, 16.93], [6.192, 2.202, 20.827], [2.544, 6.144, 19.151], [4.24, 8.826, 20.528], [5.972, 6.443, 19.099], [5.981, 7.437, 20.871], [4.345, 0.792, 22.773], [9.666, 6.312, 19.172], [0.825, 3.627, 20.456], [4.344, 9.827, 24.17], [0.844, 0.794, 22.774], [0.844, 4.574, 24.161], [7.824, 3.611, 20.467], [4.347, 8.572, 22.587], [6.006, 0.878, 19.156], [7.843, 4.572, 24.159], [5.758, 0.355, 17.081], [2.594, 0.477, 24.591], [4.243, 10.178, 18.913], [0.853, 7.531, 18.93], [7.738, 5.116, 18.429], [2.596, 7.162, 23.068], [9.591, 3.28, 24.534], [9.562, 2.198, 20.877], [2.55, 2.208, 20.916], [4.395, 3.668, 20.374], [0.854, 8.849, 20.474], [9.598, 8.533, 24.544], [7.858, 8.931, 20.477], [9.456, 4.773, 20.562], [6.034, 7.92, 17.266], [7.845, 6.048, 22.775], [9.594, 1.911, 23.062], [6.022, 9.959, 20.634], [9.596, 7.164, 23.069], [2.596, 5.721, 24.588], [2.559, 7.403, 20.919], [9.609, 9.964, 20.705], [9.676, 7.447, 20.934], [4.326, 2.216, 18.991], [2.596, 3.281, 24.526], [0.84, 3.32, 22.577], [9.596, 0.476, 24.595], [2.595, 1.91, 23.057], [7.844, 3.321, 22.573], [8.035, 7.4, 13.311], [9.594, 5.721, 24.589], [0.846, 6.045, 22.774], [7.849, 10.452, 19.009], [0.845, 8.571, 22.587], [9.664, 0.924, 19.186], [0.845, 9.827, 24.169], [6.095, 7.163, 23.067], [6.093, 3.279, 24.528], [2.544, 0.984, 19.264], [7.482, 5.336, 15.309], [2.631, 4.708, 20.642], [4.346, 6.046, 22.77], [2.595, 8.533, 24.541], [0.879, 10.286, 18.984], [1.245, 10.158, 13.079], [4.929, 3.713, 13.8], [2.484, 1.192, 17.026], [9.801, 6.159, 16.99], [4.724, 9.242, 16.943], [4.352, 5.095, 18.829], [4.159, 7.556, 18.955], [7.9, 3.816, 17.023], [0.865, 2.309, 18.945], [0.892, 1.037, 14.636], [1.078, 6.932, 10.441], [4.565, 2.262, 15.644], [0.845, 1.906, 16.33], [2.12, 8.925, 11.629], [6.752, 6.932, 14.702], [10.292, 6.683, 12.642], [5.291, 6.324, 13.605], [2.61, 9.466, 14.268], [0.738, 6.443, 15.848], [9.89, 0.99, 17.061], [8.047, 2.544, 18.694]]}, "structure_after_r2SCAN": {"cell_angstrom": [10.5, 10.5, 30.0], "elements": "Si O O O O O Si Si Si O O Si O O O O Si O Si O O Si Si O O O Si O O Si O O Si Si O Si O Si O O Si Si Si O O O O O Si O O O O O O O O O Si O O O Si O Si O Si O O O Si O Hf Hf Hf O O O O O O O O O O O O Hf Hf Hf O O Hf Hf Hf O Hf Hf O Hf Hf O O O O O Hf O O O Hf Hf O Hf O O O Hf O Hf O O O O O O O O Hf O O O O O O Hf Hf Hf O Hf O O O O O Te O O O Te O O Te O O Sr Sr Te O Te O O O Te O O", "tags": "1110001011101001010110000001010001111000110010010101001010110110100101012222112221122111111211222121212111221111211122122111122222122121222111221111111111111111111111", "positions_angstrom": [[7.919, 4.557, 11.216], [8.873, 5.362, 10.078], [5.266, 9.175, 10.141], [1.648, 9.165, 5.783], [3.771, 7.743, 5.405], [7.476, 1.032, 6.046], [3.848, 1.583, 11.762], [8.667, 5.42, 8.459], [10.356, 5.157, 12.91], [4.03, 0.917, 13.254], [7.421, 3.32, 10.281], [5.131, 8.196, 6.192], [9.689, 8.232, 10.85], [7.151, 5.95, 8.339], [3.136, 3.356, 7.348], [5.027, 9.427, 14.812], [9.757, 3.975, 6.437], [9.032, 4.328, 12.4], [4.71, 3.02, 7.32], [5.08, 2.555, 11.394], [2.026, 4.253, 9.608], [0.182, 9.459, 6.399], [2.316, 7.725, 6.101], [6.136, 0.165, 8.068], [9.752, 8.157, 6.062], [8.655, 4.036, 7.625], [6.038, 0.501, 6.508], [3.592, 0.376, 10.729], [9.465, 2.635, 5.631], [2.462, 4.124, 11.245], [4.958, 1.707, 6.382], [1.26, 6.576, 5.682], [10.224, 6.617, 6.246], [3.72, 9.171, 10.93], [0.484, 5.187, 18.705], [6.084, 2.423, 10.146], [0.218, 5.012, 14.494], [5.891, 5.716, 7.35], [1.317, 1.88, 8.65], [0.708, 3.971, 7.154], [6.395, 10.081, 9.529], [5.068, 4.982, 12.689], [0.189, 0.71, 8.808], [9.818, 6.382, 7.818], [8.483, 9.712, 12.164], [0.458, 9.828, 7.975], [9.933, 0.17, 5.683], [6.661, 0.943, 10.347], [9.016, 1.282, 6.399], [2.555, 2.578, 11.693], [6.062, 6.858, 6.176], [10.122, 0.306, 10.262], [9.345, 1.273, 8.02], [4.539, 5.926, 8.242], [3.407, 7.706, 10.017], [2.402, 7.455, 7.711], [6.51, 5.068, 11.82], [9.585, 5.311, 5.508], [4.017, 9.79, 13.65], [3.764, 5.041, 11.57], [4.741, 8.423, 7.763], [4.397, 8.901, 12.394], [9.288, 8.165, 12.545], [5.104, 2.772, 8.864], [8.964, 9.678, 10.63], [5.697, 9.625, 5.686], [1.774, 3.389, 8.219], [1.142, 4.748, 11.955], [5.662, 4.224, 6.75], [1.986, 6.09, 16.677], [3.788, 7.325, 8.518], [7.877, 9.409, 9.474], [4.01, 4.768, 23.867], [7.51, 10.021, 23.885], [5.76, 2.104, 22.77], [7.51, 0.989, 22.492], [5.873, 4.969, 20.21], [10.423, 8.916, 13.551], [5.762, 8.726, 24.254], [4.011, 3.515, 22.282], [7.514, 8.77, 22.299], [7.57, 7.632, 18.836], [2.261, 10.188, 20.503], [5.758, 5.916, 24.299], [5.757, 0.67, 24.306], [5.909, 3.48, 16.712], [5.86, 2.387, 20.529], [2.224, 6.312, 18.892], [3.909, 9.002, 20.258], [5.655, 6.608, 18.825], [5.656, 7.624, 20.583], [4.01, 0.988, 22.485], [9.344, 6.485, 18.895], [0.497, 3.798, 20.164], [4.01, 10.022, 23.882], [0.51, 0.989, 22.485], [0.51, 4.77, 23.872], [7.511, 3.796, 20.2], [4.012, 8.768, 22.298], [5.689, 1.043, 18.888], [7.508, 4.768, 23.87], [5.431, 0.454, 16.831], [2.26, 0.672, 24.303], [3.914, 10.34, 18.643], [0.537, 7.705, 18.644], [7.473, 5.261, 18.143], [2.262, 7.358, 22.779], [9.256, 3.476, 24.245], [9.252, 2.379, 20.591], [2.21, 2.393, 20.611], [4.074, 3.838, 20.083], [0.526, 9.024, 20.193], [9.263, 8.728, 24.255], [7.531, 9.095, 20.195], [9.133, 4.957, 20.292], [5.713, 7.993, 17.037], [7.511, 6.244, 22.487], [9.259, 2.107, 22.774], [5.693, 10.143, 20.36], [9.262, 7.359, 22.78], [2.262, 5.917, 24.3], [2.231, 7.595, 20.636], [9.275, 10.148, 20.428], [9.349, 7.638, 20.64], [3.997, 2.388, 18.681], [2.261, 3.477, 24.237], [0.505, 3.516, 22.288], [9.261, 0.672, 24.306], [2.26, 2.105, 22.768], [7.51, 3.516, 22.285], [8.0, 7.368, 13.19], [9.26, 5.917, 24.3], [0.512, 6.241, 22.486], [7.519, 10.6, 18.722], [0.51, 8.767, 22.298], [9.324, 1.081, 18.923], [0.51, 10.023, 23.881], [5.761, 7.359, 22.778], [5.759, 3.474, 24.239], [2.219, 1.144, 18.994], [7.264, 5.411, 15.129], [2.306, 4.878, 20.361], [4.011, 6.241, 22.481], [2.26, 8.729, 24.252], [0.548, 10.459, 18.711], [1.091, 10.284, 12.984], [4.749, 3.84, 13.71], [2.151, 1.315, 16.771], [9.531, 6.37, 16.714], [4.415, 9.329, 16.744], [4.038, 5.264, 18.562], [3.839, 7.739, 18.676], [7.649, 3.935, 16.781], [0.53, 2.484, 18.609], [0.626, 1.111, 14.423], [1.086, 6.98, 10.421], [4.241, 2.443, 15.561], [0.518, 2.033, 16.12], [2.045, 9.044, 11.45], [6.664, 7.061, 14.568], [10.262, 6.714, 12.544], [5.212, 6.452, 13.474], [2.455, 9.584, 14.141], [0.536, 6.638, 15.68], [9.553, 1.11, 16.778], [7.756, 2.688, 18.438]]}, "run_times": ["melt and quench of 2 cells with the learned potential PET-MAD, 64 runs (166 atoms): 2,461 to 4,590 s each on 4 vCPUs (AMD EPYC, Intel Xeon).", "r²SCAN relaxation, 128 runs (166 atoms): 135 to 1,340 s each on 16 vCPUs (AMD EPYC, Intel Xeon).", "HSE06 single point, 3 runs (166 atoms): 553 to 999 s each on 16 vCPUs (AMD EPYC, Intel Xeon)."]}